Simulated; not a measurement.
{"material": "amorphous Mg₀.₈Si₀.₂O₁.₀₃N₀.₁₁ on 4H-SiC", "family": "amorphous insulators on GaN and silicon carbide", "design": {"channel": "4H-SiC", "host": "Mg", "guest": "Si", "share": 0.2, "nitrogen": 0.1}, "what": "one periodic stack of amorphous Mg₀.₈Si₀.₂O₁.₀₃N₀.₁₁ and 4H-SiC(0001), with two interfaces", "formula": "Mg44C120H24N8O66Si131", "method": "Quenched from the melt with the learned potential PET-MAD, and partly relaxed in r²SCAN with the channel's inner planes held. The barriers use this stack's line-up, HSE06 edges for the channel, and dielectric-dependent PBE0 edges for the vibrating glass. The channel is two mirrored halves, whose backs are capped with hydrogen and face each other across a gap.", "check_against_measurements": {"summary": "Barriers for holes were compared with 18 photoemission values from three groups, mostly of simple oxides on GaN. A change of insulator within one group's values was 0.63 eV off, against 1.03 eV for predicting no change, but among the metal oxides alone it was hardly better than predicting no change. Barriers for electrons failed the same check (1.6 eV off, no better than no change), and oxynitrides, the interface's own dipole and the other properties are unchecked.", "properties": {"barrier for holes": {"bar": "missed, with an error in a change of 0.63 eV, where 0.5 was allowed and predicting no change gives 1.03", "least_change_taken_as_resolved": "0.65 eV"}}, "failed": {"barrier for electrons": "an error in a change of 1.63 eV, against a bar of 0.50 and 1.60 for predicting no change"}}, "known_limit": "Against 12 measured cases on GaN and SiC, ten of this method's conduction edges were within about 0.8 eV, as often high as low. MgO's was about 3 eV too low, and that of an oxide of Al and Ti 1.5 eV too high. So a change in the barrier for electrons between insulators was no better than predicting none.", "caveats": ["By our own rule, a cell is partly crystallised if its cations' strongest Bragg peak is over half a perfect crystal's. Glassy ones have 0.15 to 0.4 of it, and some lie between.", "The hybrid's gaps of these glasses can miss those of real films by about 2 eV either way. Silica's is 9.9 eV against a measured 8.9 (Afanas'ev and Stesmans, 2000), and MgO's barriers on GaN are 2.3 eV for holes and 0.1 for electrons, against a measured 1.2 and 2.8 (Supardan and colleagues, 2019)."], "why_null": "On GaN, this method put the conduction edge about 3 eV too low for MgO, and 1.5 eV too high for an oxide of Al and Ti, so it gives no barrier for electrons for insulators like those.", "quench_ps": 13.8, "partly_crystallised": false, "strongest_bragg_peak_of_the_cations": 0.291, "barriers_ev": {"electrons": null, "holes": 1.582}, "r2scan_gap_at_one_k_point_ev": 2.182, "largest_force_left_ev_angstrom": 0.082, "structure_from_learned_potential": {"lattice_angstrom": [[9.228, 5.328, 0.0], [-9.228, 5.328, 0.0], [0.0, 0.0, 44.99]], "sites_fractional": [["Si", 0.9999, 0.5073, 0.6096], ["Si", 0.1711, 0.8398, 0.6083], ["Si", 0.002, 0.0075, 0.6106], ["Si", 0.166, 0.3402, 0.6081], ["Si", 0.3353, 0.6729, 0.6092], ["Si", 0.3415, 0.1738, 0.6099], ["Si", 0.5018, 0.5086, 0.6092], ["Si", 0.6734, 0.8382, 0.6107], ["Si", 0.4973, 0.0012, 0.6089], ["Si", 0.6691, 0.3419, 0.6089], ["Si", 0.8366, 0.6717, 0.6093], ["Si", 0.8308, 0.1747, 0.61], ["C", 0.1678, 0.6711, 0.5949], ["C", 0.3357, 0.0063, 0.5949], ["C", 0.1718, 0.1726, 0.5965], ["C", 0.3349, 0.5058, 0.5951], ["C", 0.5055, 0.8382, 0.5959], ["C", 0.5021, 0.341, 0.5953], ["C", 0.6696, 0.6722, 0.5956], ["C", 0.8338, 0.0068, 0.5961], ["C", 0.6636, 0.1702, 0.5959], ["C", 0.8353, 0.5055, 0.5946], ["C", 0.0028, 0.8394, 0.5959], ["C", 0.9982, 0.3383, 0.5953], ["Si", 0.1664, 0.6669, 0.5531], ["Si", 0.3337, 0.0013, 0.5529], ["Si", 0.1677, 0.1673, 0.5537], ["Si", 0.3336, 0.501, 0.5531], ["Si", 0.5016, 0.8342, 0.5534], ["Si", 0.5001, 0.3346, 0.5532], ["Si", 0.6671, 0.6678, 0.5533], ["Si", 0.8329, 0.001, 0.5537], ["Si", 0.666, 0.1669, 0.5534], ["Si", 0.8339, 0.501, 0.553], ["Si", 0.0004, 0.8342, 0.5535], ["Si", 0.9993, 0.334, 0.5532], ["C", 0.1667, 0.5, 0.5393], ["C", 0.3333, 0.8333, 0.5393], ["C", 0.1667, 1.0, 0.5393], ["C", 0.3333, 0.3333, 0.5393], ["C", 0.5, 0.6667, 0.5393], ["C", 0.5, 0.1667, 0.5393], ["C", 0.6667, 0.5, 0.5393], ["C", 0.8333, 0.8333, 0.5393], ["C", 0.6667, 1.0, 0.5393], ["C", 0.8333, 0.3333, 0.5393], ["C", 0.0, 0.6667, 0.5393], ["C", 0.0, 0.1667, 0.5393], ["Si", 0.1667, 0.5, 0.4972], ["Si", 0.3333, 0.8333, 0.4972], ["Si", 0.1667, 1.0, 0.4972], ["Si", 0.3333, 0.3333, 0.4972], ["Si", 0.5, 0.6667, 0.4972], ["Si", 0.5, 0.1667, 0.4972], ["Si", 0.6667, 0.5, 0.4972], ["Si", 0.8333, 0.8333, 0.4972], ["Si", 0.6667, 1.0, 0.4972], ["Si", 0.8333, 0.3333, 0.4972], ["Si", 0.0, 0.6667, 0.4972], ["Si", 0.0, 0.1667, 0.4972], ["C", 0.1667, 0.6667, 0.4832], ["C", 0.3333, 0.0, 0.4832], ["C", 0.1667, 0.1667, 0.4832], ["C", 0.3333, 0.5, 0.4832], ["C", 0.5, 0.8333, 0.4832], ["C", 0.5, 0.3333, 0.4832], ["C", 0.6667, 0.6667, 0.4832], ["C", 0.8333, 0.0, 0.4832], ["C", 0.6667, 0.1667, 0.4832], ["C", 0.8333, 0.5, 0.4832], ["C", 0.0, 0.8333, 0.4832], ["C", 0.0, 0.3333, 0.4832], ["Si", 0.1667, 0.6667, 0.4412], ["Si", 0.3333, 0.0, 0.4412], ["Si", 0.1667, 0.1667, 0.4412], ["Si", 0.3333, 0.5, 0.4412], ["Si", 0.5, 0.8333, 0.4412], ["Si", 0.5, 0.3333, 0.4412], ["Si", 0.6667, 0.6667, 0.4412], ["Si", 0.8333, 0.0, 0.4412], ["Si", 0.6667, 0.1667, 0.4412], ["Si", 0.8333, 0.5, 0.4412], ["Si", 0.0, 0.8333, 0.4412], ["Si", 0.0, 0.3333, 0.4412], ["C", 1.0, 0.5, 0.4273], ["C", 0.1667, 0.8333, 0.4273], ["C", 0.0, 0.0, 0.4273], ["C", 0.1667, 0.3333, 0.4273], ["C", 0.3333, 0.6667, 0.4273], ["C", 0.3333, 0.1667, 0.4273], ["C", 0.5, 0.5, 0.4273], ["C", 0.6667, 0.8333, 0.4273], ["C", 0.5, 1.0, 0.4273], ["C", 0.6667, 0.3333, 0.4273], ["C", 0.8333, 0.6667, 0.4273], ["C", 0.8333, 0.1667, 0.4273], ["Si", 1.0, 0.5, 0.3853], ["Si", 0.1667, 0.8333, 0.3853], ["Si", 0.0, 0.0, 0.3853], ["Si", 0.1667, 0.3333, 0.3853], ["Si", 0.3333, 0.6667, 0.3853], ["Si", 0.3333, 0.1667, 0.3853], ["Si", 0.5, 0.5, 0.3853], ["Si", 0.6667, 0.8333, 0.3853], ["Si", 0.5, 1.0, 0.3853], ["Si", 0.6667, 0.3333, 0.3853], ["Si", 0.8333, 0.6667, 0.3853], ["Si", 0.8333, 0.1667, 0.3853], ["C", 0.1667, 0.6667, 0.3712], ["C", 0.3333, 0.0, 0.3712], ["C", 0.1667, 0.1667, 0.3712], ["C", 0.3333, 0.5, 0.3712], ["C", 0.5, 0.8333, 0.3712], ["C", 0.5, 0.3333, 0.3712], ["C", 0.6667, 0.6667, 0.3712], ["C", 0.8333, 0.0, 0.3712], ["C", 0.6667, 0.1667, 0.3712], ["C", 0.8333, 0.5, 0.3712], ["C", 0.0, 0.8333, 0.3712], ["C", 0.0, 0.3333, 0.3712], ["H", 0.1667, 0.6667, 0.3475], ["H", 0.3333, 0.0, 0.3475], ["H", 0.1667, 0.1667, 0.3475], ["H", 0.3333, 0.5, 0.3475], ["H", 0.5, 0.8333, 0.3475], ["H", 0.5, 0.3333, 0.3475], ["H", 0.6667, 0.6667, 0.3475], ["H", 0.8333, 0.0, 0.3475], ["H", 0.6667, 0.1667, 0.3475], ["H", 0.8333, 0.5, 0.3475], ["H", 0.0, 0.8333, 0.3475], ["H", 0.0, 0.3333, 0.3475], ["Si", 0.0043, 0.5026, 0.0006], ["Si", 0.1639, 0.8334, 0.9987], ["Si", 0.9986, 0.9991, 0.9988], ["Si", 0.169, 0.3347, 0.9985], ["Si", 0.3341, 0.6705, 0.9992], ["Si", 0.3366, 0.1672, 0.0022], ["Si", 0.4976, 0.5002, 0.0002], ["Si", 0.666, 0.8365, 0.0013], ["Si", 0.5019, 0.0032, 0.002], ["Si", 0.6682, 0.3344, 0.0022], ["Si", 0.8334, 0.6655, 0.0001], ["Si", 0.8398, 0.1708, 0.9996], ["C", 0.1687, 0.67, 0.0139], ["C", 0.3328, 0.9994, 0.0144], ["C", 0.1676, 0.167, 0.0126], ["C", 0.3322, 0.5015, 0.0134], ["C", 0.4995, 0.8354, 0.0142], ["C", 0.5013, 0.3353, 0.0147], ["C", 0.6663, 0.6674, 0.0137], ["C", 0.8349, 0.0019, 0.0139], ["C", 0.6708, 0.1688, 0.0144], ["C", 0.835, 0.5004, 0.014], ["C", 0.9985, 0.8339, 0.0135], ["C", 0.0046, 0.3356, 0.0138], ["Si", 0.1672, 0.6673, 0.0558], ["Si", 0.3327, 0.9993, 0.0564], ["Si", 0.1665, 0.1667, 0.0557], ["Si", 0.3325, 0.5002, 0.0557], ["Si", 0.4995, 0.8334, 0.0563], ["Si", 0.5002, 0.3339, 0.0567], ["Si", 0.6668, 0.6669, 0.056], ["Si", 0.8339, 0.0003, 0.056], ["Si", 0.6678, 0.167, 0.0564], ["Si", 0.8338, 0.5002, 0.0563], ["Si", 0.9996, 0.8335, 0.0557], ["Si", 0.0013, 0.3338, 0.0559], ["C", 0.1667, 0.5, 0.0698], ["C", 0.3333, 0.8333, 0.0698], ["C", 0.1667, 1.0, 0.0698], ["C", 0.3333, 0.3333, 0.0698], ["C", 0.5, 0.6667, 0.0698], ["C", 0.5, 0.1667, 0.0698], ["C", 0.6667, 0.5, 0.0698], ["C", 0.8333, 0.8333, 0.0698], ["C", 0.6667, 1.0, 0.0698], ["C", 0.8333, 0.3333, 0.0698], ["C", 0.0, 0.6667, 0.0698], ["C", 0.0, 0.1667, 0.0698], ["Si", 0.1667, 0.5, 0.1119], ["Si", 0.3333, 0.8333, 0.1119], ["Si", 0.1667, 1.0, 0.1119], ["Si", 0.3333, 0.3333, 0.1119], ["Si", 0.5, 0.6667, 0.1119], ["Si", 0.5, 0.1667, 0.1119], ["Si", 0.6667, 0.5, 0.1119], ["Si", 0.8333, 0.8333, 0.1119], ["Si", 0.6667, 1.0, 0.1119], ["Si", 0.8333, 0.3333, 0.1119], ["Si", 0.0, 0.6667, 0.1119], ["Si", 0.0, 0.1667, 0.1119], ["C", 0.1667, 0.6667, 0.1259], ["C", 0.3333, 0.0, 0.1259], ["C", 0.1667, 0.1667, 0.1259], ["C", 0.3333, 0.5, 0.1259], ["C", 0.5, 0.8333, 0.1259], ["C", 0.5, 0.3333, 0.1259], ["C", 0.6667, 0.6667, 0.1259], ["C", 0.8333, 0.0, 0.1259], ["C", 0.6667, 0.1667, 0.1259], ["C", 0.8333, 0.5, 0.1259], ["C", 0.0, 0.8333, 0.1259], ["C", 0.0, 0.3333, 0.1259], ["Si", 0.1667, 0.6667, 0.1679], ["Si", 0.3333, 0.0, 0.1679], ["Si", 0.1667, 0.1667, 0.1679], ["Si", 0.3333, 0.5, 0.1679], ["Si", 0.5, 0.8333, 0.1679], ["Si", 0.5, 0.3333, 0.1679], ["Si", 0.6667, 0.6667, 0.1679], ["Si", 0.8333, 0.0, 0.1679], ["Si", 0.6667, 0.1667, 0.1679], ["Si", 0.8333, 0.5, 0.1679], ["Si", 0.0, 0.8333, 0.1679], ["Si", 0.0, 0.3333, 0.1679], ["C", 1.0, 0.5, 0.1818], ["C", 0.1667, 0.8333, 0.1818], ["C", 0.0, 0.0, 0.1818], ["C", 0.1667, 0.3333, 0.1818], ["C", 0.3333, 0.6667, 0.1818], ["C", 0.3333, 0.1667, 0.1818], ["C", 0.5, 0.5, 0.1818], ["C", 0.6667, 0.8333, 0.1818], ["C", 0.5, 1.0, 0.1818], ["C", 0.6667, 0.3333, 0.1818], ["C", 0.8333, 0.6667, 0.1818], ["C", 0.8333, 0.1667, 0.1818], ["Si", 1.0, 0.5, 0.2239], ["Si", 0.1667, 0.8333, 0.2239], ["Si", 0.0, 0.0, 0.2239], ["Si", 0.1667, 0.3333, 0.2239], ["Si", 0.3333, 0.6667, 0.2239], ["Si", 0.3333, 0.1667, 0.2239], ["Si", 0.5, 0.5, 0.2239], ["Si", 0.6667, 0.8333, 0.2239], ["Si", 0.5, 1.0, 0.2239], ["Si", 0.6667, 0.3333, 0.2239], ["Si", 0.8333, 0.6667, 0.2239], ["Si", 0.8333, 0.1667, 0.2239], ["C", 0.1667, 0.6667, 0.2379], ["C", 0.3333, 0.0, 0.2379], ["C", 0.1667, 0.1667, 0.2379], ["C", 0.3333, 0.5, 0.2379], ["C", 0.5, 0.8333, 0.2379], ["C", 0.5, 0.3333, 0.2379], ["C", 0.6667, 0.6667, 0.2379], ["C", 0.8333, 0.0, 0.2379], ["C", 0.6667, 0.1667, 0.2379], ["C", 0.8333, 0.5, 0.2379], ["C", 0.0, 0.8333, 0.2379], ["C", 0.0, 0.3333, 0.2379], ["H", 0.1667, 0.6667, 0.2617], ["H", 0.3333, 0.0, 0.2617], ["H", 0.1667, 0.1667, 0.2617], ["H", 0.3333, 0.5, 0.2617], ["H", 0.5, 0.8333, 0.2617], ["H", 0.5, 0.3333, 0.2617], ["H", 0.6667, 0.6667, 0.2617], ["H", 0.8333, 0.0, 0.2617], ["H", 0.6667, 0.1667, 0.2617], ["H", 0.8333, 0.5, 0.2617], ["H", 0.0, 0.8333, 0.2617], ["H", 0.0, 0.3333, 0.2617], ["Mg", 0.3247, 0.0001, 0.8976], ["Mg", 0.25, 0.6088, 0.8245], ["N", 0.1136, 0.6241, 0.7833], ["O", 0.8351, 0.6697, 0.6456], ["O", 0.7898, 0.7775, 0.9132], ["O", 0.1921, 0.7342, 0.6905], ["O", 0.0061, 0.093, 0.8678], ["O", 0.943, 0.2221, 0.7947], ["Si", 0.5075, 0.1712, 0.9515], ["O", 0.1281, 0.9995, 0.9118], ["Mg", 0.9706, 0.5076, 0.8814], ["Mg", 0.7637, 0.1636, 0.7744], ["O", 0.3814, 0.5672, 0.8004], ["Mg", 0.8455, 0.4948, 0.9382], ["Si", 0.1394, 0.0167, 0.7725], ["O", 0.2358, 0.1752, 0.7883], ["Mg", 0.0046, 0.7248, 0.6729], ["O", 0.3394, 0.6787, 0.9627], ["O", 0.6738, 0.3544, 0.6449], ["O", 0.1623, 0.3492, 0.6444], ["O", 0.5066, 0.0259, 0.965], ["Mg", 0.9783, 0.5414, 0.8204], ["O", 0.9954, 0.6498, 0.9136], ["O", 0.8589, 0.6779, 0.7626], ["O", 0.7659, 0.3449, 0.7602], ["O", 0.1547, 0.2177, 0.6968], ["O", 0.1204, 0.6686, 0.8524], ["Mg", 0.5425, 0.8283, 0.7335], ["O", 0.424, 0.7815, 0.8435], ["O", 0.6597, 0.8389, 0.9648], ["O", 0.1911, 0.8439, 0.6448], ["Mg", 0.4715, 0.3134, 0.8671], ["O", 0.4629, 0.8642, 0.6933], ["O", 0.3594, 0.1705, 0.9645], ["Mg", 0.8544, 0.9817, 0.7297], ["Si", 0.2324, 0.8067, 0.7757], ["O", 0.5461, 0.1513, 0.8615], ["Mg", 0.2, 0.3861, 0.8805], ["O", 0.6976, 0.997, 0.9109], ["N", 0.9925, 0.0146, 0.6476], ["O", 0.5047, 0.1637, 0.9167], ["O", 0.3213, 0.0508, 0.6968], ["Mg", 0.2895, 0.7077, 0.8783], ["O", 0.8561, 0.3484, 0.9117], ["O", 0.027, 0.3697, 0.6978], ["O", 0.8218, 0.19, 0.6467], ["O", 0.6866, 0.8323, 0.6492], ["Mg", 0.3419, 0.5184, 0.9385], ["O", 0.1743, 0.331, 0.9609], ["Si", 0.152, 0.0947, 0.8804], ["Mg", 0.6666, 0.5072, 0.6672], ["O", 0.3116, 0.4936, 0.6927], ["O", 0.4739, 0.9844, 0.6461], ["O", 0.3601, 0.7926, 0.755], ["Mg", 0.1261, 0.023, 0.7084], ["O", 0.5855, 0.673, 0.7162], ["Si", 0.4539, 0.1869, 0.6799], ["Mg", 0.7178, 0.5319, 0.8428], ["N", 0.1959, 0.9164, 0.7535], ["Mg", 0.1735, 0.6868, 0.9368], ["Mg", 0.3234, 0.3452, 0.666], ["Mg", 0.9878, 0.8135, 0.932], ["O", 0.8237, 0.6512, 0.9635], ["O", 0.7754, 0.1337, 0.8541], ["Mg", 0.5557, 0.7232, 0.8226], ["O", 0.7956, 0.5131, 0.7025], ["O", 0.7227, 0.7712, 0.7982], ["O", 0.6238, 0.1518, 0.8079], ["Mg", 0.4576, 0.975, 0.8302], ["Si", 0.8536, 0.9087, 0.67], ["O", 0.2846, 0.8926, 0.8072], ["Mg", 0.9935, 0.1928, 0.6677], ["Mg", 0.7877, 0.9744, 0.874], ["O", 0.1531, 0.8302, 0.963], ["O", 0.0059, 0.5036, 0.9644], ["O", 0.9944, 0.5128, 0.6464], ["Si", 0.1696, 0.3666, 0.7119], ["O", 0.186, 0.5103, 0.9108], ["N", 0.3388, 0.6862, 0.6468], ["Mg", 0.1624, 0.53, 0.6687], ["Mg", 0.5114, 0.8497, 0.9314], ["O", 0.5278, 0.3906, 0.7575], ["O", 0.5025, 0.5158, 0.6463], ["Mg", 0.6418, 0.3442, 0.7268], ["Mg", 0.8283, 0.3639, 0.6722], ["Mg", 0.931, 0.54, 0.7552], ["O", 0.6514, 0.3193, 0.9646], ["N", 0.8079, 0.4012, 0.8441], ["Mg", 0.3128, 0.8896, 0.7202], ["O", 0.6748, 0.7703, 0.8607], ["N", 0.2824, 0.2631, 0.8923], ["Mg", 0.0045, 0.3524, 0.9388], ["O", 0.0221, 0.9121, 0.7987], ["O", 0.8153, 0.0221, 0.6894], ["Mg", 0.6598, 0.6692, 0.9475], ["O", 0.8571, 0.1764, 0.9636], ["Si", 0.6989, 0.2243, 0.8406], ["N", 0.2307, 0.3994, 0.7465], ["O", 0.043, 0.0535, 0.7485], ["Mg", 0.2688, 0.5781, 0.7663], ["O", 0.7037, 0.9975, 0.7489], ["O", 0.6277, 0.5202, 0.8823], ["O", 0.3684, 0.1907, 0.6475], ["Mg", 0.3989, 0.3892, 0.7919], ["Mg", 0.8205, 0.9977, 0.9427], ["Mg", 0.4439, 0.4636, 0.7277], ["Mg", 0.9758, 0.2267, 0.8359], ["Mg", 0.1131, 0.8417, 0.834], ["O", 0.892, 0.6759, 0.822], ["Mg", 0.0951, 0.2351, 0.772], ["Si", 0.8623, 0.7578, 0.7939], ["O", 0.6061, 0.1936, 0.6917], ["Si", 0.328, 0.8228, 0.6641], ["Mg", 0.6886, 0.169, 0.8982], ["Mg", 0.7759, 0.6749, 0.7233], ["Si", 0.6493, 0.6788, 0.8908], ["Mg", 0.4908, 0.6749, 0.6745], ["O", 0.4827, 0.3451, 0.6938], ["O", 0.1243, 0.4231, 0.8462], ["N", 0.9151, 0.8445, 0.6981], ["O", 0.5153, 0.6595, 0.913], ["Mg", 0.1978, 0.1675, 0.9394], ["O", 0.9974, 0.0028, 0.9619], ["O", 0.3408, 0.8372, 0.9108], ["O", 0.2193, 0.0132, 0.8601], ["Mg", 0.6452, 0.0382, 0.6751], ["O", 0.4917, 0.5011, 0.964], ["O", 0.5318, 0.3906, 0.8239], ["Mg", 0.6177, 0.3311, 0.7896]]}, "structure_after_r2scan": {"lattice_angstrom": [[9.228, 5.328, 0.0], [-9.228, 5.328, 0.0], [0.0, 0.0, 44.99]], "sites_fractional": [["Si", 0.9984, 0.5035, 0.6094], ["Si", 0.1695, 0.8355, 0.6082], ["Si", 0.0002, 0.003, 0.6105], ["Si", 0.1646, 0.3361, 0.608], ["Si", 0.3337, 0.6687, 0.609], ["Si", 0.3399, 0.1693, 0.6095], ["Si", 0.5001, 0.5042, 0.609], ["Si", 0.6717, 0.8344, 0.6102], ["Si", 0.4958, 0.9972, 0.6088], ["Si", 0.6675, 0.3377, 0.6086], ["Si", 0.8346, 0.6672, 0.609], ["Si", 0.8294, 0.1706, 0.6098], ["C", 0.1665, 0.6676, 0.5947], ["C", 0.3343, 0.0024, 0.5948], ["C", 0.1704, 0.1689, 0.5964], ["C", 0.3334, 0.502, 0.595], ["C", 0.504, 0.8348, 0.5958], ["C", 0.5008, 0.3371, 0.5952], ["C", 0.668, 0.6685, 0.5954], ["C", 0.8327, 0.0035, 0.5958], ["C", 0.6622, 0.1665, 0.5958], ["C", 0.8339, 0.5017, 0.5944], ["C", 0.0015, 0.8355, 0.5958], ["C", 0.9972, 0.335, 0.5952], ["Si", 0.1661, 0.6662, 0.5532], ["Si", 0.3335, 0.0007, 0.553], ["Si", 0.1676, 0.1667, 0.5538], ["Si", 0.3334, 0.5005, 0.5532], ["Si", 0.5015, 0.8338, 0.5535], ["Si", 0.4999, 0.3341, 0.5532], ["Si", 0.6668, 0.6671, 0.5533], ["Si", 0.8327, 0.0004, 0.5537], ["Si", 0.6657, 0.1662, 0.5534], ["Si", 0.8337, 0.5004, 0.553], ["Si", 0.0002, 0.8335, 0.5536], ["Si", 0.9991, 0.3336, 0.5533], ["C", 0.1667, 0.5, 0.5393], ["C", 0.3333, 0.8333, 0.5393], ["C", 0.1667, 1.0, 0.5393], ["C", 0.3333, 0.3333, 0.5393], ["C", 0.5, 0.6667, 0.5393], ["C", 0.5, 0.1667, 0.5393], ["C", 0.6667, 0.5, 0.5393], ["C", 0.8333, 0.8333, 0.5393], ["C", 0.6667, 1.0, 0.5393], ["C", 0.8333, 0.3333, 0.5393], ["C", 0.0, 0.6667, 0.5393], ["C", 0.0, 0.1667, 0.5393], ["Si", 0.1667, 0.5, 0.4972], ["Si", 0.3333, 0.8333, 0.4972], ["Si", 0.1667, 1.0, 0.4972], ["Si", 0.3333, 0.3333, 0.4972], ["Si", 0.5, 0.6667, 0.4972], ["Si", 0.5, 0.1667, 0.4972], ["Si", 0.6667, 0.5, 0.4972], ["Si", 0.8333, 0.8333, 0.4972], ["Si", 0.6667, 1.0, 0.4972], ["Si", 0.8333, 0.3333, 0.4972], ["Si", 0.0, 0.6667, 0.4972], ["Si", 0.0, 0.1667, 0.4972], ["C", 0.1667, 0.6667, 0.4832], ["C", 0.3333, 0.0, 0.4832], ["C", 0.1667, 0.1667, 0.4832], ["C", 0.3333, 0.5, 0.4832], ["C", 0.5, 0.8333, 0.4832], ["C", 0.5, 0.3333, 0.4832], ["C", 0.6667, 0.6667, 0.4832], ["C", 0.8333, 0.0, 0.4832], ["C", 0.6667, 0.1667, 0.4832], ["C", 0.8333, 0.5, 0.4832], ["C", 0.0, 0.8333, 0.4832], ["C", 0.0, 0.3333, 0.4832], ["Si", 0.1667, 0.6667, 0.4412], ["Si", 0.3333, 0.0, 0.4412], ["Si", 0.1667, 0.1667, 0.4412], ["Si", 0.3333, 0.5, 0.4412], ["Si", 0.5, 0.8333, 0.4412], ["Si", 0.5, 0.3333, 0.4412], ["Si", 0.6667, 0.6667, 0.4412], ["Si", 0.8333, 0.0, 0.4412], ["Si", 0.6667, 0.1667, 0.4412], ["Si", 0.8333, 0.5, 0.4412], ["Si", 0.0, 0.8333, 0.4412], ["Si", 0.0, 0.3333, 0.4412], ["C", 1.0, 0.5, 0.4273], ["C", 0.1667, 0.8333, 0.4273], ["C", 0.0, 0.0, 0.4273], ["C", 0.1667, 0.3333, 0.4273], ["C", 0.3333, 0.6667, 0.4273], ["C", 0.3333, 0.1667, 0.4273], ["C", 0.5, 0.5, 0.4273], ["C", 0.6667, 0.8333, 0.4273], ["C", 0.5, 1.0, 0.4273], ["C", 0.6667, 0.3333, 0.4273], ["C", 0.8333, 0.6667, 0.4273], ["C", 0.8333, 0.1667, 0.4273], ["Si", 1.0, 0.5, 0.3853], ["Si", 0.1667, 0.8333, 0.3853], ["Si", 0.0, 0.0, 0.3853], ["Si", 0.1667, 0.3333, 0.3853], ["Si", 0.3333, 0.6667, 0.3853], ["Si", 0.3333, 0.1667, 0.3853], ["Si", 0.5, 0.5, 0.3853], ["Si", 0.6667, 0.8333, 0.3853], ["Si", 0.5, 1.0, 0.3853], ["Si", 0.6667, 0.3333, 0.3853], ["Si", 0.8333, 0.6667, 0.3853], ["Si", 0.8333, 0.1667, 0.3853], ["C", 0.1667, 0.6667, 0.3712], ["C", 0.3333, 0.0, 0.3712], ["C", 0.1667, 0.1667, 0.3712], ["C", 0.3333, 0.5, 0.3712], ["C", 0.5, 0.8333, 0.3712], ["C", 0.5, 0.3333, 0.3712], ["C", 0.6667, 0.6667, 0.3712], ["C", 0.8333, 0.0, 0.3712], ["C", 0.6667, 0.1667, 0.3712], ["C", 0.8333, 0.5, 0.3712], ["C", 0.0, 0.8333, 0.3712], ["C", 0.0, 0.3333, 0.3712], ["H", 0.1667, 0.6667, 0.3475], ["H", 0.3333, 0.0, 0.3475], ["H", 0.1667, 0.1667, 0.3475], ["H", 0.3333, 0.5, 0.3475], ["H", 0.5, 0.8333, 0.3475], ["H", 0.5, 0.3333, 0.3475], ["H", 0.6667, 0.6667, 0.3475], ["H", 0.8333, 0.0, 0.3475], ["H", 0.6667, 0.1667, 0.3475], ["H", 0.8333, 0.5, 0.3475], ["H", 0.0, 0.8333, 0.3475], ["H", 0.0, 0.3333, 0.3475], ["Si", 0.0026, 0.4986, 0.0003], ["Si", 0.1621, 0.8294, 0.9984], ["Si", 0.9967, 0.9958, 0.9985], ["Si", 0.1671, 0.3304, 0.9984], ["Si", 0.3325, 0.6664, 0.999], ["Si", 0.3352, 0.1638, 0.0019], ["Si", 0.4959, 0.4963, 0.0002], ["Si", 0.6641, 0.8322, 0.0009], ["Si", 0.5001, 0.9997, 0.0019], ["Si", 0.6659, 0.3308, 0.0018], ["Si", 0.8322, 0.6622, 0.9998], ["Si", 0.8373, 0.1672, 0.9994], ["C", 0.1671, 0.6664, 0.0137], ["C", 0.3311, 0.9962, 0.0142], ["C", 0.1664, 0.1635, 0.0125], ["C", 0.3307, 0.4981, 0.0134], ["C", 0.4982, 0.8323, 0.014], ["C", 0.4998, 0.332, 0.0147], ["C", 0.6653, 0.6642, 0.0136], ["C", 0.8327, 0.9984, 0.0137], ["C", 0.6689, 0.1659, 0.0143], ["C", 0.8334, 0.4969, 0.0138], ["C", 0.9973, 0.831, 0.0133], ["C", 0.0028, 0.3323, 0.0138], ["Si", 0.1669, 0.6667, 0.0556], ["Si", 0.3323, 0.9986, 0.0561], ["Si", 0.1663, 0.166, 0.0555], ["Si", 0.3321, 0.4996, 0.0556], ["Si", 0.4993, 0.833, 0.0561], ["Si", 0.5, 0.3333, 0.0564], ["Si", 0.6666, 0.6664, 0.0558], ["Si", 0.8334, 0.9996, 0.0557], ["Si", 0.6676, 0.1666, 0.0562], ["Si", 0.8334, 0.4995, 0.056], ["Si", 0.9993, 0.8329, 0.0555], ["Si", 0.001, 0.3333, 0.0557], ["C", 0.1667, 0.5, 0.0698], ["C", 0.3333, 0.8333, 0.0698], ["C", 0.1667, 1.0, 0.0698], ["C", 0.3333, 0.3333, 0.0698], ["C", 0.5, 0.6667, 0.0698], ["C", 0.5, 0.1667, 0.0698], ["C", 0.6667, 0.5, 0.0698], ["C", 0.8333, 0.8333, 0.0698], ["C", 0.6667, 1.0, 0.0698], ["C", 0.8333, 0.3333, 0.0698], ["C", 0.0, 0.6667, 0.0698], ["C", 0.0, 0.1667, 0.0698], ["Si", 0.1667, 0.5, 0.1119], ["Si", 0.3333, 0.8333, 0.1119], ["Si", 0.1667, 1.0, 0.1119], ["Si", 0.3333, 0.3333, 0.1119], ["Si", 0.5, 0.6667, 0.1119], ["Si", 0.5, 0.1667, 0.1119], ["Si", 0.6667, 0.5, 0.1119], ["Si", 0.8333, 0.8333, 0.1119], ["Si", 0.6667, 1.0, 0.1119], ["Si", 0.8333, 0.3333, 0.1119], ["Si", 0.0, 0.6667, 0.1119], ["Si", 0.0, 0.1667, 0.1119], ["C", 0.1667, 0.6667, 0.1259], ["C", 0.3333, 0.0, 0.1259], ["C", 0.1667, 0.1667, 0.1259], ["C", 0.3333, 0.5, 0.1259], ["C", 0.5, 0.8333, 0.1259], ["C", 0.5, 0.3333, 0.1259], ["C", 0.6667, 0.6667, 0.1259], ["C", 0.8333, 0.0, 0.1259], ["C", 0.6667, 0.1667, 0.1259], ["C", 0.8333, 0.5, 0.1259], ["C", 0.0, 0.8333, 0.1259], ["C", 0.0, 0.3333, 0.1259], ["Si", 0.1667, 0.6667, 0.1679], ["Si", 0.3333, 0.0, 0.1679], ["Si", 0.1667, 0.1667, 0.1679], ["Si", 0.3333, 0.5, 0.1679], ["Si", 0.5, 0.8333, 0.1679], ["Si", 0.5, 0.3333, 0.1679], ["Si", 0.6667, 0.6667, 0.1679], ["Si", 0.8333, 0.0, 0.1679], ["Si", 0.6667, 0.1667, 0.1679], ["Si", 0.8333, 0.5, 0.1679], ["Si", 0.0, 0.8333, 0.1679], ["Si", 0.0, 0.3333, 0.1679], ["C", 1.0, 0.5, 0.1818], ["C", 0.1667, 0.8333, 0.1818], ["C", 0.0, 0.0, 0.1818], ["C", 0.1667, 0.3333, 0.1818], ["C", 0.3333, 0.6667, 0.1818], ["C", 0.3333, 0.1667, 0.1818], ["C", 0.5, 0.5, 0.1818], ["C", 0.6667, 0.8333, 0.1818], ["C", 0.5, 1.0, 0.1818], ["C", 0.6667, 0.3333, 0.1818], ["C", 0.8333, 0.6667, 0.1818], ["C", 0.8333, 0.1667, 0.1818], ["Si", 1.0, 0.5, 0.2239], ["Si", 0.1667, 0.8333, 0.2239], ["Si", 0.0, 0.0, 0.2239], ["Si", 0.1667, 0.3333, 0.2239], ["Si", 0.3333, 0.6667, 0.2239], ["Si", 0.3333, 0.1667, 0.2239], ["Si", 0.5, 0.5, 0.2239], ["Si", 0.6667, 0.8333, 0.2239], ["Si", 0.5, 1.0, 0.2239], ["Si", 0.6667, 0.3333, 0.2239], ["Si", 0.8333, 0.6667, 0.2239], ["Si", 0.8333, 0.1667, 0.2239], ["C", 0.1667, 0.6667, 0.2379], ["C", 0.3333, 0.0, 0.2379], ["C", 0.1667, 0.1667, 0.2379], ["C", 0.3333, 0.5, 0.2379], ["C", 0.5, 0.8333, 0.2379], ["C", 0.5, 0.3333, 0.2379], ["C", 0.6667, 0.6667, 0.2379], ["C", 0.8333, 0.0, 0.2379], ["C", 0.6667, 0.1667, 0.2379], ["C", 0.8333, 0.5, 0.2379], ["C", 0.0, 0.8333, 0.2379], ["C", 0.0, 0.3333, 0.2379], ["H", 0.1667, 0.6667, 0.2617], ["H", 0.3333, 0.0, 0.2617], ["H", 0.1667, 0.1667, 0.2617], ["H", 0.3333, 0.5, 0.2617], ["H", 0.5, 0.8333, 0.2617], ["H", 0.5, 0.3333, 0.2617], ["H", 0.6667, 0.6667, 0.2617], ["H", 0.8333, 0.0, 0.2617], ["H", 0.6667, 0.1667, 0.2617], ["H", 0.8333, 0.5, 0.2617], ["H", 0.0, 0.8333, 0.2617], ["H", 0.0, 0.3333, 0.2617], ["Mg", 0.3185, 0.9832, 0.8979], ["Mg", 0.2387, 0.583, 0.8246], ["N", 0.1021, 0.601, 0.7821], ["O", 0.831, 0.6617, 0.6453], ["O", 0.7818, 0.7553, 0.9117], ["O", 0.1878, 0.7234, 0.6902], ["O", 0.9924, 0.0613, 0.8676], ["O", 0.9343, 0.1996, 0.7944], ["Si", 0.5043, 0.1648, 0.951], ["O", 0.1216, 0.9797, 0.912], ["Mg", 0.956, 0.488, 0.8807], ["Mg", 0.7558, 0.1428, 0.7741], ["O", 0.3729, 0.5464, 0.8], ["Mg", 0.8395, 0.4812, 0.9381], ["Si", 0.1299, 0.9955, 0.7722], ["O", 0.2258, 0.1534, 0.7882], ["Mg", 0.0006, 0.7107, 0.6721], ["O", 0.3368, 0.6708, 0.9624], ["O", 0.6714, 0.3481, 0.6446], ["O", 0.1599, 0.3424, 0.6442], ["O", 0.5045, 0.0211, 0.9648], ["Mg", 0.9651, 0.5154, 0.819], ["O", 0.9897, 0.634, 0.9133], ["O", 0.8505, 0.6583, 0.762], ["O", 0.7566, 0.3242, 0.7599], ["O", 0.1518, 0.207, 0.6961], ["O", 0.1065, 0.6393, 0.8517], ["Mg", 0.5341, 0.8101, 0.7332], ["O", 0.4116, 0.7563, 0.8438], ["O", 0.6576, 0.831, 0.9643], ["O", 0.1892, 0.8369, 0.6447], ["Mg", 0.4602, 0.2872, 0.8661], ["O", 0.4587, 0.8537, 0.6931], ["O", 0.3571, 0.1652, 0.9641], ["Mg", 0.8472, 0.9644, 0.7291], ["Si", 0.2217, 0.7842, 0.7753], ["O", 0.5373, 0.1277, 0.8612], ["Mg", 0.1992, 0.3702, 0.8803], ["O", 0.6903, 0.9812, 0.9108], ["N", 0.9895, 0.0075, 0.6474], ["O", 0.4996, 0.1515, 0.9163], ["O", 0.3173, 0.038, 0.6962], ["Mg", 0.2759, 0.685, 0.8785], ["O", 0.8493, 0.333, 0.9117], ["O", 0.0235, 0.3591, 0.6977], ["O", 0.8201, 0.183, 0.6465], ["O", 0.6838, 0.8272, 0.6486], ["Mg", 0.3372, 0.5068, 0.939], ["O", 0.1714, 0.3241, 0.9609], ["Si", 0.141, 0.0694, 0.8801], ["Mg", 0.6633, 0.4991, 0.6671], ["O", 0.3072, 0.4833, 0.6929], ["O", 0.4714, 0.9773, 0.646], ["O", 0.3514, 0.7723, 0.7547], ["Mg", 0.1209, 0.0113, 0.7073], ["O", 0.5812, 0.658, 0.7155], ["Si", 0.4493, 0.1754, 0.6794], ["Mg", 0.706, 0.5059, 0.842], ["N", 0.1899, 0.898, 0.7535], ["Mg", 0.1682, 0.6763, 0.9372], ["Mg", 0.3202, 0.3363, 0.6658], ["Mg", 0.9794, 0.7966, 0.9317], ["O", 0.822, 0.6462, 0.9632], ["O", 0.7672, 0.11, 0.8534], ["Mg", 0.5448, 0.7005, 0.822], ["O", 0.7932, 0.5, 0.7024], ["O", 0.7127, 0.751, 0.7975], ["O", 0.6135, 0.1278, 0.8075], ["Mg", 0.4455, 0.9503, 0.8303], ["Si", 0.8506, 0.9002, 0.6695], ["O", 0.2729, 0.8655, 0.8073], ["Mg", 0.9902, 0.1845, 0.6675], ["Mg", 0.7754, 0.9498, 0.8739], ["O", 0.15, 0.8224, 0.9627], ["O", 0.0039, 0.4967, 0.964], ["O", 0.9925, 0.5079, 0.6463], ["Si", 0.1654, 0.3543, 0.7118], ["O", 0.1818, 0.4942, 0.9104], ["N", 0.3357, 0.6789, 0.6466], ["Mg", 0.1598, 0.521, 0.6687], ["Mg", 0.5046, 0.8336, 0.931], ["O", 0.5184, 0.3693, 0.7571], ["O", 0.4991, 0.5078, 0.6461], ["Mg", 0.6355, 0.3282, 0.7263], ["Mg", 0.8248, 0.3547, 0.6716], ["Mg", 0.9218, 0.5198, 0.7536], ["O", 0.648, 0.3142, 0.964], ["N", 0.7978, 0.3769, 0.8438], ["Mg", 0.3076, 0.8758, 0.7203], ["O", 0.6623, 0.746, 0.86], ["N", 0.2718, 0.2386, 0.8913], ["Mg", 0.0026, 0.3447, 0.9385], ["O", 0.0117, 0.8897, 0.7981], ["O", 0.8133, 0.0134, 0.6891], ["Mg", 0.6564, 0.6606, 0.947], ["O", 0.853, 0.1715, 0.9635], ["Si", 0.6897, 0.1995, 0.8402], ["N", 0.2253, 0.381, 0.7464], ["O", 0.0356, 0.0339, 0.7479], ["Mg", 0.2605, 0.5585, 0.7662], ["O", 0.696, 0.9792, 0.748], ["O", 0.6157, 0.496, 0.8816], ["O", 0.3655, 0.1824, 0.6471], ["Mg", 0.3887, 0.3677, 0.7913], ["Mg", 0.8161, 0.994, 0.9431], ["Mg", 0.4391, 0.4485, 0.7276], ["Mg", 0.9695, 0.1998, 0.8356], ["Mg", 0.1012, 0.8152, 0.8338], ["O", 0.8792, 0.651, 0.8211], ["Mg", 0.0875, 0.2147, 0.7716], ["Si", 0.8521, 0.7364, 0.7934], ["O", 0.6018, 0.1825, 0.6911], ["Si", 0.3247, 0.8148, 0.6641], ["Mg", 0.6822, 0.1534, 0.898], ["Mg", 0.7728, 0.6619, 0.7227], ["Si", 0.639, 0.6551, 0.8901], ["Mg", 0.4864, 0.6646, 0.6741], ["O", 0.4787, 0.3337, 0.6934], ["O", 0.1219, 0.3946, 0.8452], ["N", 0.9091, 0.832, 0.6973], ["O", 0.508, 0.641, 0.9126], ["Mg", 0.1891, 0.1512, 0.9389], ["O", 0.9935, 0.9979, 0.9617], ["O", 0.3339, 0.8198, 0.9103], ["O", 0.2085, 0.9866, 0.8602], ["Mg", 0.6419, 0.0272, 0.6749], ["O", 0.4897, 0.4952, 0.9642], ["O", 0.5205, 0.3646, 0.8233], ["Mg", 0.604, 0.304, 0.7889]]}, "definitions": "The barrier for holes is the channel's valence edge less the insulator's, and that for electrons is the insulator's conduction edge less the channel's. By our own rule, the glass's valence edge passes over one filled level for every 20 anions, which in oxides usually puts it 0.2 to 0.7 eV under the highest, and with nitrogen can put it further. Its conduction edge passes over up to as many empty levels that are spread over fewer than ten atoms.", "run_times": ["r²SCAN and HSE06 on the channel's crystal (8 atoms): 8 s on 16 vCPUs (Intel Xeon).", "melt, quench and vibrations of the glass with PET-MAD, 6 runs (129 atoms): 1,455 to 1,826 s each on 4 vCPUs (Intel Xeon).", "r²SCAN relaxation of the glass in the DFT code, 6 runs (129 atoms): 192 to 346 s each on 16 vCPUs (Intel Xeon).", "levels of the glass in the DFT code, once with HSE06 and twice with dielectric-dependent PBE0, 6 runs (129 atoms): 408 to 715 s each on 16 vCPUs (Intel Xeon).", "melt and quench of the insulator on the channel with PET-MAD, 10 runs (297 atoms): 570 to 1,697 s each on 16 vCPUs (AMD EPYC, Intel Xeon).", "r²SCAN relaxation of the stack in the DFT code, 10 runs (393 atoms): 175 to 640 s each on 16 vCPUs (Intel Xeon)."]}